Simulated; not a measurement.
{"formula": "YTiAl4", "space_group": "F-43m", "property": "electric field gradients and quadrupole couplings", "method": {"name": "r²SCAN", "program": "dft", "known_error": "In our tests on 74 crystals, none a known magnet or with a U, 83 quadrupole couplings lay typically 10% from the measured ones, but small ones can be far off, and in four salts with nearly degenerate d orbitals Fe's Mössbauer splittings were mostly 1.6 to 3 times too large."}, "notes": ["The gradients are for atoms at rest. Vzz is the tensor's principal value of largest size. A coupling is the size of eQVzz/h, for the isotope's tabulated quadrupole moment Q (Stone, IAEA, INDC(NDS)-0833, 2021).", "The gradients are those of the magnetic state, whose order, uneven filling of the orbitals or slight distortion can give a site a gradient or an asymmetry that the structure's symmetry forbids. Where it makes a site's atoms differ, the largest is given. An NQR line leaves out the hyperfine field of that order, which would split it.", "The remaining notes are on the crystal's structure and ground state.", "r²SCAN can give a metal moments that are too large, or that the real one lacks, and can choose the wrong order."], "structure": {"cell": {"a": 7.584}, "sites": [["Y", "4a", 0, 0, 0], ["Ti", "4c", 0.25, 0.25, 0.25], ["Al", "16e", 0.6245, 0.6245, 0.6245]], "relaxed_in": "r²SCAN", "starting_structure": "a calculated one from the Alexandria database"}, "values": {"sites": {"Y": {"Vzz_1e21_V_per_m2": 0.0}, "Ti": {"Vzz_1e21_V_per_m2": 0.0}, "Al": {"Vzz_1e21_V_per_m2": 0.55, "asymmetry": 0.0, "Vzz_axis": "along ⟨111⟩", "isotope": "27Al", "quadrupole_coupling_size_MHz": 1.94, "highest_NQR_line_MHz": 0.581}}}, "ground_state": {"method": "r²SCAN", "program": "dft", "energy_above_hull_meV_per_atom": 89, "magnetic_order": "ferromagnetic"}, "notes_on_the_results": {"notes": ["Among the atoms of Al, Vzz lies along 4 different directions.", "By Löwdin's projections, Al's p orbital along the axis of Vzz holds 0.68 electrons, and the two across it 0.85 each on average. These counts move charge from anions to cations, so they compare only between sites with like neighbours, and to about 0.03 electron. In our tests an imbalance of under 0.2 electron followed the gradient poorly."]}, "run_times": {"this_property": ["r²SCAN single point with electric field gradients (6 atoms, 15×15×15 k-mesh, spin-polarised): 15 s on 16 vCPUs (Intel Xeon).", "r²SCAN single point with electric field gradients (6 atoms, 12×12×12 k-mesh, spin-polarised): 36 s on 4 vCPUs (Intel Xeon).", "r²SCAN single point (6 atoms, 1,024 k-points, spin-polarised): 29 s on 4 vCPUs (Intel Xeon).", "Together these used 8.3 vCPU-minutes."]}}